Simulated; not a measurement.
{"formula": "Zr2RhPd", "space_group": "Pmc2_1", "property": "optical response and colour of a metal", "method": {"name": "r²SCAN", "program": "dft", "known_error": "In our tests on 21 metals, its reflectance near 633 nm missed the measured one by 4 percentage points in the median, but by 19 to 28 in copper, TiN and AuAl₂, and in an earlier test by 38 in VN."}, "notes": ["The spectrum is that of independent particles, without local fields or spin–orbit coupling. The free electrons' damping isn't calculated, but taken as 0.1 eV. The transitions between bands are smeared by 0.1 eV, and their lifetimes, which would smooth peaks and dips, are left out.", "A reflectance is a flat surface's at normal incidence, and the colour is that of its mirror reflection in daylight. They and ε are means over polarisations. The film is free-standing and has that mean ε, and the sunlight is AM1.5G. The sphere is far smaller than the wavelength, and a value for a range is a mean over photon energy.", "The lowest plasmon is taken as the first energy at which ε₁ rises through zero with an ε₂ under 2, or under 5 if that zero is sharp. The strongest peak of energy loss can lie far higher. Over 8 eV ε₁ often grazes zero, so the plasmon can be many eV wide, and another zero could have counted. Its energy hasn't been tested against measurement."], "values": {"unscreened_plasma_energy_of_free_electrons_eV": 3.02, "least_unscreened_plasma_energy_over_polarisations_eV": 2.75, "polarisation_of_plasmon_and_onset": "along b", "lowest_plasmon_eV": 14.41, "interband_onset_eV": null, "reflectance_percent": {"450 nm": 47, "550 nm": 50, "633 nm": 52, "650 nm": 53}, "permittivity_at_633_nm": {"ε1": 1.6, "ε2": 20}, "interband_ε2": {"0.5 eV": 71, "0.75 eV": 48, "1 eV": 34, "1.25 eV": 26, "1.5 eV": 24, "2 eV": 20, "3 eV": 16, "5 eV": 11}, "colour_CIELAB": {"L*": 77, "a*": 0, "b*": 3, "C*": 3}, "sunlight_absorbed_by_an_opaque_piece_percent": 44, "daylight_through_a_10_nm_film_percent": 24, "width_of_hyperbolic_range_eV": 0.0, "absorption_of_a_small_sphere_in_water_um2_per_um3": {"400 to 700 nm": 13, "700 to 1350 nm": 5.2}, "mean_interband_ε2_from_800_to_2500_nm": 38}, "structure": {"cell": {"a": 4.413, "b": 5.414, "c": 6.206}, "sites": [["Zr", "2a", 0, 0.1174, 0], ["Zr", "2b", 0.5, 0.4047, 0.3503], ["Rh", "2a", 0, 0.4116, 0.6254], ["Pd", "2b", 0.5, 0.0859, 0.7164]], "relaxed_in": "r²SCAN", "starting_structure": "a guess, made by putting other elements into another crystal's structure, and relaxing or resizing it with learned potentials"}, "ground_state": {"method": "r²SCAN", "program": "dft", "energy_above_hull_meV_per_atom": 0, "magnetic_order": "none"}, "notes_on_the_results": {"notes": ["The free electrons' plasma energy is 3.02 eV (2.8 along a, 3.2 along b and 3.1 along c). The plasmon is given for light polarised along b, where the crystal conducts best. That polarisation's ε₁ first rises through zero at 1.54 eV, but with an ε₂ of 22 that is too damped to count as a plasmon. The lowest zero that is sharp, or has little loss, is the plasmon at 14.41 eV.", "For light polarised along b, the ε₂ of the transitions between bands is already over 1 at 0.3 eV, the lowest energy that is looked at, so no onset is given. A clear window, in which it stays under 1 just above the plasmon, is looked for only where the plasmon lies under 5 eV.", "At 633 nm, by axis, ε is 3.6 + 18i along a, 2.4 + 19i along b and −1.1 + 24i along c. Depending on the polarisation, it reflects 49% along a, 51% along b and 57% along c, a contrast of 9 points by the unrounded values.", "The absorption of a small sphere of it in water has no strong, clear peak between 0.5 and 5 eV, but rises to 47 μm² per μm³ by 5 eV. The sphere's plasmon needs ε₁ near −3.5 and a small ε₂.", "From 1.72 eV to 2.83 eV, ε₁ is negative for one polarisation and positive for another, and that is the widest of several such stretches. But to count as hyperbolic it has to be larger in size than ε₂ in both, and no such range is 0.05 eV wide. Within that stretch it comes nearest at 2.52 eV, where ε is 6.5 + 19i along a, 1.8 + 17i along b and −2.5 + 17i along c."]}, "run_times": {"this_property": ["r²SCAN single point with independent-particle optics (8 atoms, 420 k-points, 84 empty bands): 48 min on 4 vCPUs (AMD EPYC)."]}}